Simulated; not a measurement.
{"formula": "Pd2GeO6", "space_group": "C2/m", "property": "spin–orbit splittings at the band edges", "method": {"name": "r²SCAN with spin–orbit coupling", "program": "dft", "known_error": "In our tests on 11 semiconductors with no atom heavier than tellurium, r²SCAN's split-off energies were typically 5% under the measured ones (in Carrier and Wei, arXiv:cond-mat/0403409), while its gaps are usually too narrow, and its spin splittings have had only one test against measurement (Sakano et al., arXiv:1205.3005)."}, "notes": ["The bands, and so the gap, were made self-consistent with spin–orbit coupling, with no atom moved.", "The crystal has an inversion, which with time reversal keeps every level twofold, so no band's spins are split.", "Coordinates of k are in the reciprocal axes of the conventional cell.", "The remaining notes are on the crystal's structure and ground state.", "In our tests on compounds of Rh, Ir, Pd, Pt or Au with oxygen or a halogen, the gap in r²SCAN+rVV10 was typically 30 to 50% narrower than HSE06's, which may itself be too wide."], "values": {"r²SCAN_gap_without_the_coupling_eV": 1.53, "r²SCAN_gap_with_the_coupling_eV": 1.54, "valence_top_at": "near k = (0.99, 0.09, 0)", "conduction_bottom_at": "Γ", "valence_spin_splitting_meV": 0, "valence_spin_splitting_coefficient_α_eV_Å": 0, "conduction_spin_splitting_meV": 0, "conduction_spin_splitting_coefficient_α_eV_Å": 0}, "structure": {"cell": {"a": 12.231, "b": 2.971, "c": 5.565, "beta": 96.67}, "sites": [["Pd", "4i", 0.3362, 0, 0.6696], ["Ge", "2a", 0, 0, 0], ["O", "4i", 0.1545, 0, 0.0885], ["O", "4i", 0.1725, 0, 0.5713], ["O", "4i", 0.4984, 0, 0.7743]], "relaxed_in": "r²SCAN+rVV10", "starting_structure": "a calculated one from the Alexandria database"}, "ground_state": {"method": "r²SCAN+rVV10", "program": "dft", "energy_above_hull_meV_per_atom": 76, "magnetic_order": "none"}, "notes_on_the_results": {"notes": ["Without the coupling, neither edge is a threefold level that lies clear of the other bands, so no split-off energy is given."]}, "run_times": {"this_property": ["r²SCAN single point, 2 runs (9 atoms): 6 s (96 k-points) and 18 s (450 k-points) on 4 vCPUs (AMD EPYC).", "r²SCAN single point with band energies, 3 runs (9 atoms, 96 k-points): from 8 s (bands at 15 k-points) to 14 s (bands at 183 k-points) on 4 vCPUs (AMD EPYC), summing to 35 s.", "r²SCAN+SOC single point with band energies (9 atoms, 96 k-points, with a search for the band edges over many further k-points): 10 s on 16 vCPUs (AMD EPYC).", "Together these used 6.6 vCPU-minutes."]}}